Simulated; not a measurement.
{"formula": "Ta5Co8", "space_group": "R-3m", "property": "magnetic ground state among collinear orders", "method": {"name": "r²SCAN", "program": "dft", "known_error": "On metals of V to Ni other than oxides and halides in our tests, it told rightly whether a magnet has a net moment or is an antiferromagnet in 82 of 96, made strong magnets' net moments 14% too large on average, and gave moments to 13 of 22 that have no magnetic order. Its competing phases and elements may have used any of our builds. Put on one zero, their energies agreed within 0.13 meV per atom in nine of ten, but about one magnetic run in fifty ended in another state."}, "notes": ["The moments are spins alone, and a site's is that within a sphere whose radius is about 0.4 of its atom's shortest bond.", "A label such as Ta3 counts that element's sites, in the structure's order.", "The values with spin–orbit coupling rest on a further run, with no atom moved and the spins started along c. All the others leave it out.", "r²SCAN puts the magnetic metals Cr, Fe and Co too low in energy beside many of their compounds, so one that has been made can seem unstable, most of all where that element is among its competing phases.", "Plain r²SCAN's moments in the antiferromagnetic metals that we tested were about right where the measured ones are large, but 1 to 2 μB too high where those are about 2 μB or less. Plain r²SCAN also gives moments, small or large, to many metals that have no magnetic order."], "caution": "Some of these results are doubtful; see the notes after them.", "structure": {"cell": {"a": 4.827, "c": 25.616}, "sites": [["Ta", "3a", 0, 0, 0], ["Ta", "6c", 0, 0, 0.1642], ["Ta", "6c", 0, 0, 0.4459], ["Co", "6c", 0, 0, 0.3452], ["Co", "18h", 0.1591, 0.8409, 0.7434]], "relaxed_in": "r²SCAN", "starting_structure": "a calculated one from the Open Quantum Materials Database"}, "values": {"magnetic_order": "antiferromagnetic", "kind_of_order_is_decided_in_this_method": true, "net_moment_μB_per_formula_unit": 0.0, "site_moments_μB": {"Ta3": [0.05, -0.05], "Co1": [1.78, -1.78], "Co2": [0.13, -0.13]}, "with_spin_orbit": {"sizes_of_spin_moments_μB": {"Co": {"from": 0.13, "to": 1.78}}}, "without_it_on_the_same_k_points": {"sizes_of_spin_moments_μB": {"Co": {"from": 0.12, "to": 1.78}}}, "list_of_orders": [{"order": "the ground state's order (spins opposed in all of the Co1–Co1 pairs at 2.84 Å)", "energy_meV_per_magnetic_atom": -64}, {"order": "spins opposed in none of the Co2–Co2 pairs at 2.52 Å, none of the Co1–Co1 pairs at 2.84 Å and all of the Co2–Co2 pairs at 4.61 Å (0.4 to 1.7 μB on Co)", "energy_meV_per_magnetic_atom": -15.0}, {"order": "spins opposed in 2/3 of the Co2–Co2 pairs at 2.52 Å, 1/3 of the Co1–Co1 pairs at 2.84 Å and 2/3 of the Co2–Co2 pairs at 4.61 Å (0.4 to 1.8 μB on Co)", "energy_meV_per_magnetic_atom": -13.4}, {"order": "parallel spins", "energy_meV_per_magnetic_atom": 0}]}, "ground_state": {"method": "r²SCAN", "program": "dft", "energy_above_hull_meV_per_atom": 104}, "notes_on_the_results": {"notes": ["By their coarse meshes of k-points, the list's energies can be several meV off.", "Spins are opposed in all of the Co1–Co1 pairs at 2.85 Å. The spins form alternating (012) layers, 1.5 to 2.5 Å apart.", "This is the lowest state found from nine collinear starts. The list's distances and energies, per magnetic atom, are from rougher runs with fewer k-points, on the structure relaxed from parallel spins. With the two compared states relaxed and with the full k-points, this state lies 63 meV per magnetic atom below parallel spins. The list leaves out further states, from −8.7 up. The atoms that count as magnetic here are 1/4 of the Co."]}}